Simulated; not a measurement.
{"film": "amorphous In–Zn oxide (In:Zn = 1:3)", "defect": "an oxygen vacancy", "method": "Plane-wave PAW DFT in VASP 6.6.1, with the potentials In_d, Ga_d_GW, Zn, O and H, at 450 eV, in a periodic amorphous cell of about 72 metal atoms, made self-consistent at the one k-point (¼, ¼, ¼). Each run begins with a rough one in PBEsol, which in a charged cell gives a BRMIX warning, as it starts from neutral atoms. Every run is a single point at a structure that r²SCAN relaxed in our DFT code, in a cell that a learned potential had quenched. A defect's structure is a minimum from a search about one site. It needn't be the lowest there, nor its charge the stable one. The cell has one defect for about 100 O, and a uniform background cancels any charge. Its O are matched to the perfect film's by the least movement, which also names any vacant site, and a distance from the defect is from the nearest of that site and its H. r²SCAN and LAK are meta-GGAs, and HSE06 is a screened hybrid. A quadrupole coupling, as NMR sees it, is C_Q = eQV_zz/h, where V_zz is the largest principal value in size of the electric field gradient at the nucleus, with the atoms at rest and no spin. η is that tensor's asymmetry, from 0 to 1, and near 1 the sign of C_Q means little. Q is 2.85783 for ²H, −25.58 for ¹⁷O, 772 for ¹¹⁵In, 107 for ⁷¹Ga and 122 for ⁶⁷Zn, in mb (Pyykkö, Mol. Phys. 116, 1328, 2018), the last good to 8%. The cores are frozen, so their polarisation is left out. The atoms described are any H, any hydroxyl's O, the nearest metal to any H on metal and, where electrons are trapped, the nearby metal or pair of metals whose spheres gain most s electrons in r²SCAN. Beside an H, those must also match the metals that hold the electrons in our DFT code. If that leaves no O or no metal, the most changed one is added, which is that within 4 Å whose 1s level the defect moves most, up or down. In, Ga and Zn count as bonded to O within 2.65, 2.35 and 2.5 Å, and to H within 2.45, 2.2 and 2.25, and H to O within 1.3.", "film's_making": "The film is modelled by 7 cubic, periodic and stoichiometric cells of 153 atoms, with no surface and no hydrogen of their own. A learned potential cooled each from a melt, at 30 K/ps from 1,900 to 700 K, at no pressure. Most compositions were cooled more slowly, but those like this one then tend to crystallise. 3 more of this film's cells were dropped for beginning to crystallise. r²SCAN relaxed the cells to zero pressure, though a cube keeps a shear stress of about 1 GPa, and aged them: it put a vacancy (neutral, and +2) or a proton at each O, or a hydride beside each metal atom, relaxed, undid that and relaxed again, and kept any form that was over 0.04 eV lower with no O–O or metal–metal bond. A wider search can still find lower ones. A sputtered or ALD film isn't made so, and its structure may differ.", "known_errors": "Against PySCF's r²SCAN with all electrons in 11 small molecules, the gradients at In, Ga and Zn were on average 10 to 12% too small with the usual potentials, and 2 to 4% with semicore ones, which free the next s and p shells. With either they were about 4% too small at O, and 3% too large at H. In four cells of amorphous InGaZnO₄, semicore potentials raised In's by 10%, Ga's by 9% and Zn's by 4%. No value here is corrected for that. In five defects' cells with the usual potentials, a cutoff of 600 eV or four k-points moved an element's in r²SCAN by under 1% on average. No larger cell was tried, and no second code has repeated a film.", "lab_check": "Against seven measured couplings of Zn, Ga and O in crystalline oxides and hydroxides, r²SCAN's median miss was 20%, which misses our bar of 15%, LAK's 20% and HSE06's 18%. r²SCAN's were 20 to 26% too small at three Ga, 43% at the one Zn, and up to 17% too large at three O. With semicore potentials, which we tried afterwards, its median miss was 18%. We found none at In or H, or in a film.", "series": "Quadrupole couplings: oxygen vacancies in amorphous In–Zn oxide (In:Zn = 1:3)", "cell": {"name": "cell 3, site 77", "atoms_with_no_defect": "In18 Zn54 O81", "side_Å": 12.39, "film's_density_g/cm³": 6.03}, "charge": "+2", "metals_about_the_vacant_site_in_the_perfect_film": "In2Zn2", "atoms_within_4_Å_of_the_defect_or_described_below,_by_their_numbers_in_this_cell,_xyz_in_Å": "the vacant site: 0.00 0.00 0.00; Zn 52: -0.50 -0.35 1.72; O 141: -1.62 0.95 0.60; O 138: 1.02 0.14 -1.98; Zn 36: -2.32 -0.77 -0.15; In 4: 1.80 -1.54 -0.99; Zn 39: -0.69 2.55 -0.09; In 0: 1.98 1.46 0.99; O 75: 2.65 -0.55 0.63; O 78: 0.79 0.81 2.58; O 106: 0.38 -2.05 2.11; Zn 46: -0.66 0.14 -2.92; O 132: 0.27 -2.91 -0.99; O 123: -2.04 -1.02 -2.10; Zn 22: -0.44 -3.24 0.86; O 150: -2.22 -2.68 0.24; O 73: 0.29 3.07 -1.67; O 87: 0.87 3.22 1.08; O 91: -1.84 -0.60 3.23; O 82: 2.87 2.42 -0.64; In 14: 2.08 1.91 -2.56", "about_this_form": ["A wider search in r²SCAN has since found a lower form at this site and charge."], "nuclei": [{"nucleus": "¹⁷O of atom 141", "is": "the most changed O within 4 Å", "neighbours_(and_how_many_O_each_metal_has)": "Zn at 1.97 Å (4 O), Zn at 2.00 Å (4 O), Zn at 2.05 Å (4 O), Zn at 2.16 Å (4 O)", "from_the_defect_Å": 1.97, "in_the_perfect_film": "Zn at 1.92 Å (4 O), Zn at 2.04 Å (4 O), Zn at 2.06 Å (5 O), In at 2.20 Å (5 O)", "moved_from_there_Å": 1.01, "in_the_perfect_film_in_r²SCAN": {"C_Q_MHz": 2.04, "η": 0.78}, "C_Q_MHz": {"r²SCAN": -3.92, "LAK": -3.76, "HSE06": -4.06}, "η": {"r²SCAN": 0.45, "LAK": 0.45, "HSE06": 0.46}}, {"nucleus": "⁶⁷Zn of atom 52", "is": "the most changed metal within 4 Å", "neighbours": "O at 1.93, 1.95, 2.03 and 2.05 Å; nearest metal Zn at 2.55 Å", "from_the_defect_Å": 1.83, "in_the_perfect_film": "O at 1.92, 1.93, 1.95 and 1.99 Å; nearest metal Zn at 2.63 Å", "moved_from_there_Å": 0.42, "in_the_perfect_film_in_r²SCAN": {"C_Q_MHz": -14.8, "η": 0.79}, "C_Q_MHz": {"r²SCAN": 17.7, "LAK": 18.1, "HSE06": 18.1}, "η": {"r²SCAN": 0.41, "LAK": 0.41, "HSE06": 0.47}}], "other_atoms_within_4_Å": {"columns": "the atom (and its neighbours), its distance from the defect in Å, C_Q in MHz in the perfect film in r²SCAN, the same here in r²SCAN, LAK and HSE06, and η here in r²SCAN", "rows": ["O 138 (In2Zn, was In2Zn2) 2.23 3.19 4.24 3.85 4.53 0.55", "Zn 36 (4 O, was 5 O) 2.45 15.1 21.5 22.1 21.9 0.46", "In 4 (5 O) 2.57 119 121 121 126 0.99", "Zn 39 (4 O) 2.64 -25.1 -17.7 -17.9 -18.5 0.98", "In 0 (5 O, was 6 O) 2.66 283 332 331 353 0.14", "O 75 (In3, was In4) 2.78 3.34 3.63 3.34 3.91 0.78", "O 78 (In2Zn2) 2.82 3.53 5.05 4.77 5.28 0.16", "O 106 (InZn3) 2.97 2.25 -2.28 -2.20 -2.40 0.63", "Zn 46 (4 O) 2.99 16.3 18.6 18.9 19.0 0.71", "O 132 (In2Zn2) 3.08 2.94 -3.57 -3.35 -3.84 0.62", "O 123 (InZn3) 3.10 1.31 -0.90 -0.89 -0.95 0.82", "Zn 22 (4 O) 3.38 21.7 20.0 20.5 20.5 0.10", "O 150 (InZn3) 3.49 -2.51 -2.28 -2.17 -2.34 0.79", "O 73 (InZn3) 3.51 -2.21 -2.00 -1.87 -2.13 0.57", "O 87 (InZn3) 3.51 -2.19 -2.39 -2.21 -2.54 0.83", "O 91 (InZn3) 3.76 -1.65 -2.16 -2.08 -2.31 0.39", "O 82 (In2Zn2) 3.81 2.12 2.27 2.10 2.40 0.41", "In 14 (6 O) 3.81 121 -113 -113 -116 0.20"]}, "run_times": ["r²SCAN ground state, with core levels and field gradients, in VASP, 2 runs (152 to 153 atoms): 264 to 362 s each on 16 vCPUs (AMD EPYC).", "LAK ground state, with core levels and field gradients, in VASP (152 atoms): 815 s on 16 vCPUs (AMD EPYC).", "HSE06 ground state, with core levels and field gradients, in VASP (152 atoms): 2,800 s on 16 vCPUs (AMD EPYC)."]}